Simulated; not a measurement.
{"formula": "Sr2AgRuO6", "space_group": "R3", "property": "band gap and magnetic moments under pressure", "method": {"name": "r²SCAN, from cells of slightly less and more volume with the shape and atoms relaxed, at 0 K", "program": "dft", "known_error": "In our tests of r²SCAN on nine mostly stiff crystals without moments, the gap's dE/d ln V was on average 1.0 eV from the measured one and its dE/dP 7 meV per GPa, though a soft crystal's error per GPa can be many times that, and those tests say nothing of a magnet's slopes."}, "notes": ["The remaining notes are on the crystal's structure and ground state.", "r²SCAN can choose the wrong magnetic order, or give one to a crystal that really has none."], "caution": "The crystal's structure or ground state is in some doubt; see the notes after the results.", "values": {"gap_slope_with_pressure_meV_per_GPa": 22.1, "gap_slope_with_log_volume_eV": -2.19, "least_direct_gap_slope_with_log_volume_eV": -2.2, "log_moment_slope_with_log_volume": -1.11, "hydrostatic_bulk_modulus_GPa": 99.1}, "structure": {"cell": {"a": 5.796, "c": 13.63}, "sites": [["Ag", "3a", 0, 0, 0], ["Sr", "3a", 0, 0, 0.2524], ["Sr", "3a", 0, 0, 0.7505], ["Ru", "3a", 0, 0, 0.5062], ["O", "9b", 0.0428, 0.6025, 0.2634], ["O", "9b", 0.1087, 0.353, 0.1032]], "relaxed_in": "r²SCAN", "starting_structure": "a calculated one from the Alexandria database"}, "ground_state": {"method": "r²SCAN", "program": "dft", "energy_above_hull_meV_per_atom": 71, "band_gap_eV": 0.09, "magnetic_order": "ferrimagnetic"}, "notes_on_the_results": {"notes": ["With 1% less and more volume (steps of 0.01 in ln V), and the shape and atoms relaxed, in the same magnetic order, the pressure changes by +1.03 and −0.95 GPa, which is a bulk modulus of 99.1 GPa. Each 1% of volume changes a by 0.24% and c by 0.52%.", "The r²SCAN gap changes by +23 meV when squeezed and by −20 meV when stretched, so dE/d ln V is −2.19 eV and dE/dP is 22.1 meV per GPa.", "The least direct gap changes by +24 meV when squeezed and by −20 meV when stretched, so its dE/d ln V is −2.20 eV and its dE/dP is 22.2 meV per GPa.", "The integral of the spin density's size, which is 0.28 μB per atom, changes by +1.07% when squeezed and by −1.16% when stretched, so d ln m/d ln V is −1.11. The net moment doesn't change.", "The remaining notes are on the crystal's structure and ground state.", "Without a U, the gap in r²SCAN of a compound with moments on an open d shell can be several times too narrow.", "The ground state leaves out spin–orbit coupling, which is strong on Ru, and can change or remove the moments, and with them the order and any gap."]}, "run_times": {"this_property": ["r²SCAN relaxation in a fixed cell, 5 runs (10 atoms, 7×7×7 k-mesh, spin-polarised): from 8 s (1 step) to 32 s (6 steps) on 16 vCPUs (AMD EPYC), summing to 1.7 min.", "r²SCAN single point with band energies, 3 runs (10 atoms, 7×7×7 k-mesh, bands at 179 k-points, spin-polarised): 21 to 23 s each on 16 vCPUs (AMD EPYC), summing to 67 s.", "Together these used 45 vCPU-minutes."]}}